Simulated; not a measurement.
{"formula": "CaP6N12H4", "space_group": "Cmce", "property": "electronic permittivity and Born charges", "method": {"name": "HSE06 perturbation theory, with the ions held, on the structure from r²SCAN", "program": "dft", "known_error": "In our tests of HSE06 on 19 crystals without moments, the electronic permittivity was typically 2% from the measured one, and at worst 35% too low, but no tested crystal was molecular or hydrogen-bonded."}, "notes": ["The indices and the reflectance, at normal incidence, hold well below the gap and above the vibrations, and the polarisability is by Clausius and Mossotti's relation. A single permittivity is a mean over directions, and the single index and the reflectance follow from the mean electronic permittivity. The principal indices are listed lowest first, and the birefringence is their spread.", "Tensors have x along a and y in the plane of a and b, and a Born tensor is that of the atom at its site's listed position, with a row for each direction of the field. An element's sites are numbered in the structure's order.", "The structure's stability wasn't tested in HSE06.", "The remaining notes are on the crystal's structure and ground state.", "The gap in r²SCAN is typically 20 to 30% too narrow, by our tests."], "values": {"electronic_permittivity": 3.59, "refractive_index": 1.89, "principal_refractive_indices": [1.857, 1.898, 1.926], "birefringence": 0.069, "reflectance_below_the_gap": 0.095, "electronic_polarisability_Å3_per_formula_unit": 26.1, "electronic_permittivity_tensor": [[3.6, 0, 0], [0, 3.71, 0], [0, 0, 3.45]], "born_charges_e": [{"site": "Ca", "mean": 2.65, "tensor": [[2.38, 0, 0], [0, 2.4, 0.01], [0, 0.01, 3.19]]}, {"site": "P1", "mean": 3.82, "tensor": [[3.11, 0, 0], [0, 4.38, 0.58], [0, -0.67, 3.98]]}, {"site": "P2", "mean": 3.78, "tensor": [[4.11, 0.54, -0.46], [-0.53, 4.06, -0.14], [-0.02, -0.07, 3.16]]}, {"site": "N1", "mean": -2.33, "tensor": [[-3.53, 0, 0], [0, -1.8, -0.3], [0, -0.3, -1.68]]}, {"site": "N2", "mean": -2.45, "tensor": [[-1.56, 0, 0], [0, -3.51, -1.15], [0, -1.02, -2.28]]}, {"site": "N3", "mean": -1.94, "tensor": [[-1.97, 0.21, -0.7], [0.12, -1.37, 0.09], [-0.52, 0.18, -2.48]]}, {"site": "N4", "mean": -2.46, "tensor": [[-2.38, 0.89, -0.29], [0.84, -3.29, -0.16], [-0.32, -0.19, -1.71]]}, {"site": "H", "mean": 0.44, "tensor": [[0.63, 0.02, 0.14], [0.07, 0.48, 0.1], [0.16, 0.06, 0.22]]}]}, "structure": {"cell": {"a": 8.618, "b": 4.91, "c": 22.331}, "sites": [["Ca", "4a", 0, 0, 0], ["P", "8f", 0, 0.0816, 0.2869], ["P", "16g", 0.164, 0.0051, 0.5936], ["N", "8f", 0, 0.0998, 0.4311], ["N", "8f", 0, 0.0968, 0.7725], ["N", "16g", 0.1501, 0.009, 0.3307], ["N", "16g", 0.1946, 0.185, 0.0728], ["H", "16g", 0.2548, 0.001, 0.6904]], "relaxed_in": "r²SCAN", "starting_structure": "a calculated one from the Materials Project"}, "ground_state": {"method": "r²SCAN", "program": "dft", "energy_above_hull_meV_per_atom": 0, "magnetic_order": "none"}, "run_times": {"this_property": ["HSE06 single point (46 atoms, 9 k-points): 30 s on 16 vCPUs (Intel Xeon).", "HSE06 DFPT permittivity and Born charges with their ground state (46 atoms, 9 k-points, further k-points of its own for the field's response): 2.0 min on 32 vCPUs (Intel Xeon).", "Together these used 71 vCPU-minutes."]}}